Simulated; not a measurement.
{"formula": "SrMg2CrN4", "space_group": "Pmn2_1", "property": "Seebeck coefficient against doping and temperature", "of": {"carriers": "electrons"}, "method": {"name": "Boltzmann equation at a constant relaxation time, on r²SCAN's bands with spin–orbit coupling", "program": "The DFT code and BoltzTraP2 26.3.1", "known_error": "In our only tests with gaps over 1 eV in r²SCAN, on three oxides and TiCoSb, whose gaps reach 2.2 eV, it fell short of all 14 measured coefficients, typically by a third."}, "notes": ["BoltzTraP2 interpolated the bands from 142 k-points that symmetry leaves distinct, and misses further points near the edges by about 2 meV.", "Each mass is that of one parabolic band with as many electrons and the same conductivity or Seebeck coefficient.", "The values without an axis are for grains of all orientations side by side.", "While one sign of carrier conducts, the coefficient depends on how the relaxation time changes with energy, and not on its length. The second set of values has scattering in proportion to the density of states, which in doped crystals missed measurements by more, nearly always falling short, and sometimes had the wrong sign.", "Doping only moves the Fermi level in the static crystal's bands, which is crude at 10²¹ per cm³. Phonon drag and polarons are left out, and whether the crystal can be so doped or so heated isn't calculated.", "The remaining notes are on the crystal's structure and ground state.", "The gap in r²SCAN is typically 20 to 30% too narrow, by our tests."], "caution": "Some of these results are doubtful; see the notes after them.", "values": {"net_doping_per_cm3": [1e+18, 1e+19, 1e+20, 1e+21], "seebeck_coefficient_microvolt_per_K": {"300 K": [-730, -532, -334, -147], "600 K": [-802, -604, -405, -210], "900 K": [-838, -640, -441, -244]}, "seebeck_coefficient_with_scattering_by_density_of_states_microvolt_per_K": {"300 K": [-684, -486, -290, -110], "600 K": [-764, -566, -368, -177], "900 K": [-809, -611, -413, -218]}, "seebeck_coefficient_by_axis_microvolt_per_K": {"a": {"300 K": [-727, -529, -332, -143], "600 K": [-789, -591, -392, -195], "900 K": [-816, -618, -419, -220]}, "b": {"300 K": [-747, -550, -356, -198], "600 K": [-876, -678, -480, -287], "900 K": [-912, -714, -516, -316]}, "c": {"300 K": [-730, -532, -334, -141], "600 K": [-794, -596, -398, -201], "900 K": [-828, -630, -432, -234]}}, "conductivity_over_relaxation_time_1e18_per_ohm_m_s": {"300 K": [0.0089, 0.089, 0.89, 8.5], "600 K": [0.0075, 0.075, 0.74, 7.1], "900 K": [0.0063, 0.063, 0.62, 6.0]}, "conductivity_over_relaxation_time_by_axis_1e18_per_ohm_m_s": {"a": {"300 K": [0.012, 0.12, 1.2, 11], "600 K": [0.0096, 0.096, 0.95, 8.9], "900 K": [0.0074, 0.074, 0.73, 6.9]}, "b": {"300 K": [0.0021, 0.021, 0.21, 2.0], "600 K": [0.0027, 0.027, 0.27, 2.9], "900 K": [0.0032, 0.032, 0.32, 3.3]}, "c": {"300 K": [0.013, 0.13, 1.3, 12], "600 K": [0.01, 0.1, 1.0, 9.5], "900 K": [0.0082, 0.082, 0.81, 7.7]}}, "undoped_seebeck_coefficient_microvolt_per_K": {"900 K": 195}, "undoped_seebeck_coefficient_with_scattering_by_density_of_states_microvolt_per_K": {"900 K": 560}, "undoped_seebeck_coefficient_by_axis_microvolt_per_K": {"a": {"900 K": 198}, "b": {"900 K": 446}, "c": {"900 K": 45}}, "undoped_conductivity_over_relaxation_time_1e18_per_ohm_m_s": {"900 K": 0.00013}, "undoped_conductivity_over_relaxation_time_by_axis_1e18_per_ohm_m_s": {"a": {"900 K": 0.00016}, "b": {"900 K": 9e-05}, "c": {"900 K": 0.00015}}, "undoped_carriers_of_each_sign_per_cm3": {"900 K": 8900000000000000.0}, "fermi_level_above_the_conduction_band_bottom_eV": {"300 K": [-0.16, -0.1, -0.04, 0.04], "600 K": [-0.37, -0.25, -0.13, 0.0], "900 K": [-0.6, -0.42, -0.24, -0.06]}, "conductivity_mass_in_electron_masses": {"300 K": [3.1, 3.1, 3.2, 3.3], "600 K": [3.8, 3.8, 3.8, 4.0], "900 K": [4.5, 4.5, 4.5, 4.7]}, "seebeck_mass_in_electron_masses": {"300 K": [6.3, 6.3, 6.2, 5.9], "600 K": [5.4, 5.4, 5.4, 5.2], "900 K": [4.8, 4.8, 4.8, 4.6]}, "highest_power_factor_over_relaxation_time_1e10_W_per_m_K2_s": {"300 K": 18, "600 K": 31, "900 K": 36}, "doping_at_that_power_factor_per_cm3": {"300 K": 8e+20, "600 K": 1e+21, "900 K": 1e+21}, "seebeck_coefficient_at_that_power_factor_microvolt_per_K": {"300 K": -161, "600 K": -210, "900 K": -244}, "gap_of_these_bands_eV": 1.86}, "structure": {"cell": {"a": 7.235, "b": 5.597, "c": 5.391}, "sites": [["Sr", "2a", 0, 0.1592, 0], ["Mg", "4b", 0.2433, 0.333, 0.4862], ["Cr", "2a", 0, 0.8011, 0.4772], ["N", "2a", 0, 0.1175, 0.512], ["N", "2a", 0, 0.739, 0.1604], ["N", "4b", 0.1924, 0.6755, 0.6116]], "relaxed_in": "r²SCAN", "starting_structure": "a calculated one from the Alexandria database"}, "ground_state": {"method": "r²SCAN", "program": "dft", "energy_above_hull_meV_per_atom": 43, "magnetic_order": "none"}, "notes_on_the_results": {"notes": ["The bands have a gap of 1.86 eV, against a gap of 1.87 eV without spin–orbit coupling.", "Within 0.3 eV of their bottom, the conduction bands have minima at the zone-boundary point k = (0.5, 0.5, 0.5) (one valley, shared by 2 bands), at the zone-boundary point k = (0, 0.5, 0.5) (one valley, 0.21 eV higher) and at the zone-boundary point k = (0, 0.5, 0.5) (one valley, 0.23 eV higher). Here k is in the reciprocal axes of the conventional cell. Valleys with a barrier of under 15 meV between them count as one.", "The undoped values hang on the gap, and the coefficient above all on the assumption that electrons and holes have the same relaxation time. At 900 K they hold only for a perfect crystal, since a real one's defects can outnumber so few carriers. At 900 K the coefficient can be tens of μV/K off, since the sums count no state over 18 kT from the Fermi level. At 300 and 600 K the gap is too wide for the sums to give them.", "The highest power factor is sought among the dopings of 10¹⁷ to 10²¹ per cm³ that give the coefficient the carriers' own sign, and leave the Fermi level within 0.5 eV of the gap. At 600 and 900 K it is still rising at one of those limits."]}, "run_times": {"this_property": ["r²SCAN+SOC single point with band energies, 2 runs (16 atoms, 48 k-points): 34 s (bands at 45 k-points) and 72 s (bands at 137 k-points) on 16 vCPUs (Intel Xeon).", "BoltzTraP2, band interpolation and Boltzmann transport (16 atoms, 22 bands, 142 irreducible k-points): 6 s on 4 vCPUs (Intel Xeon).", "BoltzTraP2, band interpolation and search for valleys (16 atoms, 22 bands, 142 irreducible k-points): 3 s on 4 vCPUs (Intel Xeon).", "Together these used 29 vCPU-minutes."]}}